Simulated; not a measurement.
{"formula": "BiSbTe3", "space_group": "P2/m", "property": "a dopant's or impurity's charge states, levels and formation energy", "of": {"defect": "Ir on Bi's site"}, "series": ["Guests on Bi's site in BiSbTe3 (P2/m)", "Ir on Bi's site in different crystals"], "results": {"r²SCAN+rVV10": {"method": {"name": "r²SCAN+rVV10 supercell at one k-point, searched from several starting structures in PBEsol, corrected for its size, and set against HSE06's band edges, with the energies of the states that are stable or nearly so from a larger supercell of 100 atoms at four k-points", "program": "VASP 6.6.1 for the supercells and the alignment of the band edges, and our DFT code for the host's permittivities, gap in HSE06 and competing phases, with our own scripts for the search, the relaxations and the size correction", "known_error": "As it's run here, against 33 measured levels of 4d and 5d metals on a site (21 in Si or Ge), this method was 0.18 eV off on average, or 14% of the gap (35% at worst), and mostly too high, where guessing mid-gap is 26% off. Any that it didn't find in the gap (5) count as at its edge. That passed our mark. For impurities of all sorts it missed our pass mark in Ge, since it lacked over a fifth of the levels and it often mistook the change from one guest to another: 29 levels were 24% of the gap off on average, and mostly too high. The tests of the method as it's run here weren't blind: the calculation, and our rules for which values count, were refined after results on those cases had been seen, though nothing was fitted to them. Formation energies were checked only for 8 interstitial 3d metals in Si, and were 0.43 eV (16%) from measured ones on average, and mostly too low.", "formation_energies": "They are VASP's, all raised by 0.06 eV, which is our DFT code's difference from it on single points at a charge of 0, each with its own elements. That is because VASP's PAW files here are lighter."}, "values": {"host_band_gap_in_HSE06_eV": 0.6, "stable_charges": [0], "transition_levels": [], "formation_energy_with_fermi_level_at_valence_band_top_eV": {"0": 1.19}, "formation_energy_with_fermi_level_in_mid_gap_eV": 1.19, "growth_for_these_energies": {"favours_the_defect": "most", "chemical_potentials_from_elements_at_0_K_eV": {"Ir": -1.13, "Bi": -0.67}, "in_equilibrium_with": ["solid Sb₂Te₃ from the Materials Project", "solid Bi₂Te₃ from the Materials Project", "solid IrTe₃ (structure by analogy)", "solid IrSbTe from the Materials Project"]}}, "bader_charges": {"method": "Bader's partition of r²SCAN+rVV10's density in our DFT code, on VASP's structures and spins, in units of e. They are usually much smaller than formal charges.", "by_the_cell's_charge": {"0": {"guest": -0.21, "atom_that_it_replaces": 0.77, "nearest_neighbours": [{"element": "Te", "count": 6, "mean_charge": -0.3, "in_the_perfect_crystal": -0.5}]}}}, "second_code": {"method": "Our DFT code repeated the stable states in r²SCAN+rVV10 as single points on VASP's structures and spins, with its own PAW files and its own energies of the elements. It then searched each for a lower electronic state, with the spin free and the atoms held. The structures, the band edges, any change in a larger supercell and any hydrogen-like estimate are taken from the first calculation, so those aren't checked.", "formation_energy_from_the_elements_in_mid_gap": {"VASP_eV": 0.67, "dft_eV": 0.73, "difference_as_percent": 8.8}, "search_by_charge": {"0": "It found no state more than 0.05 eV lower."}}}, "HSE06": {"method": {"name": "HSE06 supercell at one k-point, with the atoms relaxed from where r²SCAN+rVV10 left them after a search in PBEsol, and corrected for its size, with r²SCAN+rVV10's changes of energy in a larger supercell of 100 atoms at four k-points", "program": "Our DFT code, after the semilocal runs in VASP 6.6.1, with our own scripts for the search, the relaxations and the size correction", "known_error": "As it's run here, against 33 measured levels of 4d and 5d metals on a site (21 in Si or Ge), this method was 0.12 eV off on average, or 10% of the gap (32% at worst), and mostly too high, where guessing mid-gap is 26% off. Any that it didn't find in the gap (6) count as at its edge. That passed our mark. For impurities of all sorts it missed our pass mark in Ge, since it lacked over a fifth of the levels and it often mistook the change from one guest to another: 30 levels were 24% of the gap off on average, and mostly too high. The tests of the method as it's run here weren't blind: the calculation, and our rules for which values count, were refined after results on those cases had been seen, though nothing was fitted to them."}, "values": {"host_band_gap_eV": 0.63, "stable_charges": [0], "transition_levels": []}}, "DD-RSH-CAM": {"method": {"name": "DD-RSH-CAM supercell at one k-point, with the atoms relaxed from where r²SCAN+rVV10 left them after a search in PBEsol, and corrected for its size, with r²SCAN+rVV10's changes of energy in a larger supercell of 100 atoms at four k-points", "program": "Our DFT code, after the semilocal runs in VASP 6.6.1, with our own scripts for the search, the relaxations and the size correction", "known_error": "As it's run here, against 31 measured levels of 4d and 5d metals on a site (21 in Si or Ge), this method was 0.17 eV off on average, or 13% of the gap (32% at worst), and mostly too high, where guessing mid-gap is 25% off. Any that it didn't find in the gap (6) count as at its edge. That passed our mark. It gave no value for 2 more. For impurities of all sorts it missed our pass mark in Ge, since it lacked over a fifth of the levels and it often mistook the change from one guest to another: 30 levels were 23% of the gap off on average, and mostly too high. The tests of the method as it's run here weren't blind: the calculation, and our rules for which values count, were refined after results on those cases had been seen, though nothing was fitted to them."}, "values": {"host_band_gap_eV": 0.47, "stable_charges": [0], "transition_levels": []}}}, "agreement": "The functionals r²SCAN+rVV10, HSE06 and DD-RSH-CAM agree that this defect stays neutral, with no donor or acceptor level. These results aren't independent: the hybrids start from r²SCAN+rVV10's structures and spins, or from each other's, and try no other charge, and r²SCAN+rVV10 takes HSE06's band edges.", "formation_energy_from_the_elements_in_mid_gap": {"about": "The guest comes from its element at 0 K, and any atom that it replaces returns to its own, so no compound limits their chemical potentials. The Fermi level is in the middle of HSE06's gap, and each method has its own lowest charge there. The elements have r²SCAN's structures and magnetic orders in each method, but for weak moments and moves worth under 0.05 eV, and any change that r²SCAN found in a larger supercell is added in each. Unless it's noted otherwise, the r²SCAN and rev-vdW-DF2 values are VASP's, shifted by our DFT code's difference from it on single points in r²SCAN. The HSE06 value comes from the same code and supercells as its levels, with no dispersion forces. The rev-vdW-DF2 value comes from single points in VASP on r²SCAN's structures and spins, at each charge within 0.5 eV of the lowest in r²SCAN. HSE06's and rev-vdW-DF2's formation energies haven't been checked against measurements. HSE06's value rests on elemental Ir, and a hybrid is poorly suited to a metal with partly filled d bands.", "r²SCAN+rVV10": {"program": "VASP, shifted towards our DFT code", "charge": 0, "energy_eV": 0.73}, "HSE06": {"program": "our DFT code", "charge": 0, "energy_eV": 0.19, "by_charge_with_fermi_level_at_valence_band_top_eV": {"0": 0.19}}, "rev-vdW-DF2": {"program": "VASP, shifted towards our DFT code", "charge": 0, "energy_eV": 0.81}, "agreement": {"on_the_sign": "they agree", "spread_eV": 0.62, "spread_as_percent_of_the_mean_size": 108}}, "explaining_quantities": {"about": "These are for the first supercell, and the charges that came out stable, except those whose energy is only an estimate. Each functional relaxes from the last one's structure, and stops once it's predicted to gain under 8 meV more (16 in r²SCAN, after its first step), so distances may be a few hundredths of an Å off its own minimum, or still the last one's. One k-point can split bonds that should be equal, by as much as 6% for a soft centre in a narrow gap, and so a splitting of that size doesn't show a real distortion. A guest's move off its site may be false too. Orbitals are Kohn–Sham ones at the supercell's one k-point, which misses the band edges, and count from that functional's own valence-band top with no correction for the cell's charge, so they aren't transition levels. The nearest atoms needn't all be bonded.", "host_band_edges_on_r²SCAN+rVV10's_structure_with_the_mean_potentials_aligned": {"r²SCAN+rVV10": {"valence_band_top_eV": 0.0, "conduction_band_bottom_eV": 0.44}, "HSE06": {"valence_band_top_eV": -0.16, "conduction_band_bottom_eV": 0.44}}, "host_static_permittivity_in_r²SCAN_principal_values": [27.1, 157.0, 159.9], "r²SCAN+rVV10": {"moments_and_shares": "within VASP's atomic spheres", "nearest_atoms_of_the_replaced_atom_Å": {"Te": [3.05, 3.06, 3.09, 3.22, 3.22, 3.24]}, "by_charge": {"0": {"nearest_atoms_Å": {"Te": [2.7, 2.71, 2.72, 2.74, 2.75, 2.77]}, "guest_off_its_site_Å": 0.29, "largest_move_of_a_host_atom_Å": 0.55, "the_cell's_moment_μB": 0, "highest_filled_orbital": {"eV": -0.15, "percent_on_the_guest": 11}, "lowest_empty_orbital": {"eV": 0.61, "percent_on_the_guest": 11}}}}, "HSE06": {"moments_and_shares": "Hirshfeld's and Voronoi's, in our DFT code", "nearest_atoms_of_the_replaced_atom_Å": {"Te": [3.04, 3.06, 3.08, 3.21, 3.21, 3.23]}, "by_charge": {"0": {"nearest_atoms_Å": {"Te": [2.67, 2.68, 2.68, 2.7, 2.71, 2.73]}, "guest_off_its_site_Å": 0.31, "largest_move_of_a_host_atom_Å": 0.58, "the_cell's_moment_μB": 0, "highest_filled_orbital": {"eV": -0.15, "percent_on_the_guest": 5}, "lowest_empty_orbital": {"eV": 0.9, "percent_on_the_guest": 3}}}}, "DD-RSH-CAM": {"moments_and_shares": "Hirshfeld's and Voronoi's, in our DFT code", "nearest_atoms_of_the_replaced_atom_Å": {"Te": [3.05, 3.06, 3.09, 3.22, 3.22, 3.24]}, "by_charge": {"0": {"nearest_atoms_Å": {"Te": [2.67, 2.68, 2.69, 2.71, 2.71, 2.74]}, "guest_off_its_site_Å": 0.32, "largest_move_of_a_host_atom_Å": 0.59, "the_cell's_moment_μB": 0, "highest_filled_orbital": {"eV": -0.19, "percent_on_the_guest": 4}, "lowest_empty_orbital": {"eV": 0.71, "percent_on_the_guest": 4}}}}}, "structure": {"host": {"relaxed_in": "r²SCAN+rVV10", "relaxed_by": "our DFT code", "cell": {"a": 7.526, "b": 4.339, "c": 10.692, "beta": 103.61}, "sites": [["Bi", "2m", 0.3967, 0, 0.1951], ["Sb", "2n", 0.1013, 0.5, 0.8084], ["Te", "1a", 0, 0, 0], ["Te", "1e", 0.5, 0.5, 0], ["Te", "2m", 0.2064, 0, 0.646], ["Te", "2n", 0.2771, 0.5, 0.3604]], "starting_structure": "an ordered model of a disordered alloy, made by putting other elements into a structure from the Materials Project or the Crystallography Open Database and relaxing it with the learned potential PET-OMat"}, "defect_in_r²SCAN+rVV10": {"supercell_vectors_Å": [[-7.526, 8.678, 0.004], [5.016, 4.339, 10.388], [2.51, 8.678, -10.393]], "the_16_nearest_atoms_from_the_guest_by_charge_Å": {"0": [["Te", 2.17, -0.01, 1.61], ["Te", -1.11, -1.84, 1.65], ["Te", -1.1, 1.85, 1.66], ["Te", 1.13, -1.94, -1.58], ["Te", 1.12, 1.95, -1.57], ["Te", -2.26, 0.01, -1.59], ["Sb", -3.7, 2.15, 0.22], ["Sb", -3.72, -2.13, 0.23], ["Sb", 3.73, 2.17, 0.22], ["Sb", 3.72, -2.18, 0.23], ["Bi", 0.02, -4.32, 0.28], ["Bi", -0.02, 4.34, 0.26], ["Sb", -1.26, -2.18, -3.72], ["Sb", -1.28, 2.18, -3.74], ["Bi", 2.52, -0.01, -3.78], ["Te", -4.9, -0.01, 1.93]]}}}, "notes": {"on all the methods": ["Charges from +2 to −2 were calculated, in a supercell of 50 atoms whose images lie 11.5 Å apart. There, at one mean-value k-point, away from Γ, VASP relaxed 37 defect structures with PBEsol, and then, with r²SCAN+rVV10, the best at each charge that the defect held. A relaxation stops, often at its first step in the second functional, once it is predicted to gain under 4 meV more in the first or 8 meV in the second (16 after its first step), and that gain is counted. One that runs out of steps may have up to 50 meV left. The size correction (after Kumagai and Oba) uses a static permittivity of 27 to 160 by axis. Across a direct gap of only 0.47 eV that permittivity may be too large, and so the correction too small. It may also be unconverged. Of the structures in PBEsol, 4 began from random distortions, at a charge of 0. Where PBEsol left other forms near the best there, the lowest few were relaxed in r²SCAN+rVV10 too. That stage found no clearly lower state that is counted.", "An electron that might trap itself beside it wasn't sought.", "Only the nearest neighbours are listed, so longer bonds may be left out.", "Every value leaves out spin–orbit coupling, which in r²SCAN+rVV10 narrows the host's gap by 0.35 eV (78%). It is strong in the 5d shell of Ir, so any level or spin that involves that shell is less sure.", "The host was relaxed with its symmetry kept. On a coarser k-mesh that both codes took, VASP's gap with the supercell's PAW files differs from our DFT code's in HSE06 by −0.069 eV (−11.4%), and in DD-RSH-CAM by −0.055 eV (−11.9%). The conduction-band bottom is set by our DFT code's gap, so depths below it from VASP's cells would change by as much against VASP's own.", "DD-RSH-CAM's share of exact exchange comes from the electronic permittivity in r²SCAN, and wasn't made self-consistent. Fitted to the screening in the random-phase approximation on r²SCAN's bands, its inverse range is 1.17 Å⁻¹.", "Spin–orbit coupling closes the host's gap in r²SCAN, or nearly does, and may invert its bands, so that gap's change may understate how far the edges move.", "The search can still miss a lower structure. In 91 settled defects of a random sample, twelve further random starting structures at each charge that they held lowered the least energy at some Fermi level by over 0.1 eV in 11, in r²SCAN's first supercell. The median of those falls was 0.4 eV (17% of the gap), and the largest 1.9 eV. Counting unstable charges too, 27 of 424 states fell by over 0.1 eV. This record's values include no such further random structures.", "To scale any error here, 0.1 eV is 17% of this crystal's gap in HSE06. The tests and other runs of ours that the methods' notes cite mostly used earlier builds of the programs."], "on r²SCAN+rVV10": ["Aligned by the mean electrostatic potential, HSE06's valence-band top lies 0.16 eV below r²SCAN+rVV10's, and its conduction-band bottom 0.01 eV above r²SCAN+rVV10's, whose gap is 0.44 eV with the supercell's settings. Unless it is said below, a deep level stays put while those edges move, so its depth changes by that edge's shift.", "With r²SCAN+rVV10, VASP also relaxed the states that are stable or nearly so in a larger supercell, of 100 atoms whose images lie 15.1 Å apart, and corrected them likewise. That changed their energies by +0.03 eV at 0. In that cell they and the perfect crystal were last relaxed with four k-points in place of one, which by itself changed their energies by up to 0.04 eV. The results include those changes, while the structures are the first cell's. Any other charge takes the change of the nearest one that was repeated. Counting from the valence-band top, the first cell alone gave no level in the gap.", "The defect is neutral at every Fermi level, with no level in the gap.", "At a charge of 0, it has 6 Te at 2.70 to 2.77 Å, where Bi had 6 Te at 3.06 to 3.23 Å, and lies 0.3 Å off the site.", "These energies put the crystal 2 meV per atom above its competing phases of other formulas, which is within the functional's error, so it is taken as level with them, which narrows the chemical potentials' range or fixes them.", "Where Ir has a partly filled d or f shell, its levels are less sure, since r²SCAN misplaces such a shell.", "The chemical potentials rest on energies at 0 K in r²SCAN+rVV10, by our DFT code, of the elements, the host and any competing phases, each relaxed within its symmetry and searched for lower magnetic states in small cells. Those phases were picked from lists of known and predicted crystals by earlier calculations and learned potentials' estimates, so one may have been missed. Unmeasured cells that seem to be only the host with a little of the guest weren't counted.", "The potentials depend on a compound of which our lists have no measured structure. If it isn't really so stable, the defect would usually cost less."], "on HSE06": ["Our DFT code then relaxed the perfect cell and one of the defect's structures in HSE06, on the same lattice but without dispersion forces. The perfect cell's atoms moved by up to 0.05 Å, which gained 0.05 eV, and the defect's structures were given the same moves beforehand. The valence-band top and the gap of 0.63 eV are HSE06's by our DFT code for the crystal's own cell, whose atoms were relaxed likewise, but on a k-mesh and with its symmetry kept. That widened the gap by 0.03 eV.", "At each structure's end our DFT code searched for a lower electronic state, with the net spin free. The atoms were held in that search, so it can miss a state that is lower only once they have moved. For the states that count it found none more than 0.03 eV lower.", "With r²SCAN+rVV10, VASP also relaxed the states that are stable or nearly so in a larger supercell, of 100 atoms whose images lie 15.1 Å apart, and corrected them likewise. That changed their energies by +0.03 eV at 0. In that cell they and the perfect crystal were last relaxed with four k-points in place of one, which by itself changed their energies by up to 0.04 eV. HSE06 wasn't run in that cell, and its energies at those charges are given the same changes. Any other charge takes the change of the nearest one that was repeated.", "The defect is neutral at every Fermi level, with no level found in the gap. No positive state was found to be stable in the gap. No negative state was found to be stable in the gap.", "Counting from the valence-band top, the study from r²SCAN+rVV10's energies, in HSE06's gap of 0.60 eV on r²SCAN's structure, has no level in the gap.", "At a charge of 0, it has 6 Te at 2.67 to 2.73 Å, where Bi had 6 Te at 3.06 to 3.22 Å, and lies 0.3 Å off the site.", "The defect's own relaxation in HSE06 gained 0.04 eV at 0.", "Where Ir has a partly filled d or f shell, its levels are less sure, since its starting structures and spins come from semilocal functionals, and a hybrid too can misplace such a shell."], "on DD-RSH-CAM": ["Our DFT code then relaxed the perfect cell and one of the defect's structures in DD-RSH-CAM, on the same lattice but without dispersion forces. The perfect cell's atoms moved by up to 0.02 Å, which gained 0.00 eV, and the defect's structures were given the same moves beforehand. The valence-band top and the gap of 0.47 eV are DD-RSH-CAM's by our DFT code for the crystal's own cell, whose atoms were relaxed likewise, but on a k-mesh and with its symmetry kept. That widened the gap by 0.01 eV. DD-RSH-CAM's share of exact exchange falls from 100% at short range to 3% at long range, which is the inverse of the crystal's electronic permittivity, and is half way between at 0.4 Å.", "At each structure's end our DFT code searched for a lower electronic state, with the net spin free. The atoms were held in that search, so it can miss a state that is lower only once they have moved. For the states that count it found none more than 0.03 eV lower.", "With r²SCAN+rVV10, VASP also relaxed the states that are stable or nearly so in a larger supercell, of 100 atoms whose images lie 15.1 Å apart, and corrected them likewise. That changed their energies by +0.03 eV at 0. In that cell they and the perfect crystal were last relaxed with four k-points in place of one, which by itself changed their energies by up to 0.04 eV. DD-RSH-CAM wasn't run in that cell, and its energies at those charges are given the same changes. Any other charge takes the change of the nearest one that was repeated.", "The defect is neutral at every Fermi level, with no level found in the gap. No positive state was found to be stable in the gap. No negative state was found to be stable in the gap.", "Counting from the valence-band top, the study from r²SCAN+rVV10's energies, in HSE06's gap of 0.6 eV, has no level in the gap.", "At a charge of 0, it has 6 Te at 2.67 to 2.74 Å, where Bi had 6 Te at 3.06 to 3.23 Å, and lies 0.3 Å off the site.", "The defect's own relaxation in DD-RSH-CAM gained 0.03 eV at 0.", "Where Ir has a partly filled d or f shell, its levels are less sure, since its starting structures and spins come from semilocal functionals, and a hybrid too can misplace such a shell."]}, "run_times": ["HSE06 single point, with a search for lower states, in our DFT code (50 atoms): 821 s on 8 vCPUs (Intel Xeon).", "HSE06 relaxation, with a search for lower states, in our DFT code, 2 runs (50 atoms): 300 to 523 s each on 8 vCPUs (Intel Xeon).", "HSE06 band edges of the host in our DFT code, 2 runs (10 atoms): 20 to 21 s each on 16 vCPUs (Intel Xeon).", "HSE06 relaxation of the host's own cell in our DFT code (10 atoms): 47 s on 8 vCPUs (AMD EPYC).", "DD-RSH-CAM single point, with a search for lower states, in our DFT code (50 atoms): 683 s on 8 vCPUs (Intel Xeon).", "DD-RSH-CAM relaxation, with a search for lower states, in our DFT code, 2 runs (50 atoms): 619 to 966 s each on 8 vCPUs (Intel Xeon).", "DD-RSH-CAM band edges of the host in our DFT code, 2 runs (10 atoms): 20 to 38 s each on 16 vCPUs (AMD EPYC, Intel Xeon).", "DD-RSH-CAM relaxation of the host's own cell in our DFT code (10 atoms): 58 s on 8 vCPUs (AMD EPYC).", "HSE06 single point of a reference in our DFT code, 2 runs (1 to 2 atoms): 16 to 69 s each on 8 vCPUs (AMD EPYC, Intel Xeon).", "r²SCAN+rVV10 single point, with a search for lower states, in our DFT code, 2 runs (50 atoms): 158 to 272 s each on 8 vCPUs (AMD EPYC, Intel Xeon).", "r²SCAN+rVV10 single point of a reference in our DFT code, 2 runs (1 to 2 atoms): 6 to 10 s each on 8 vCPUs (AMD EPYC, Intel Xeon)."]}